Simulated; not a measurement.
{"material": "bilayer black P", "family": "bilayers of layered halides, oxides and other crystals", "design": {"layer": "black P"}, "joint": "bilayer black P", "method": "Two layers in vacuum, at 0 K, with their atoms and lattice relaxed in r²SCAN+rVV10 (PAW, 500 eV, and 700 eV for the lattice). They are also pressed up to 1.2 Å closer and relaxed again, and the lower minimum is kept. Stiffnesses are those between the layers' centres of mass, with each plane of atoms free to move as a whole, and that for shear is the mean of two directions. The parted layers keep the joint's lattice. Where a crystal has two unlike gaps that alternate, only one is calculated. Band gaps are found on a k-mesh, where any spin–orbit shift is r²SCAN's, and any shift to HSE06 is interpolated from a mesh that may be coarser. Energies and forces have no spin–orbit coupling or dipole correction. No other stacking, magnetic order or charge-density wave is sought.", "check_against_measurements": {"summary": "The gap was compared with those of 43 bulk crystals (Crystallography Open Database), 36 of them with halogens outermost. On the 40 that gave a value it was 0.02 Å too wide on average, and 0.11 Å off in a change between two of them, against 1.0 Å for predicting none. Only three had gaps under 2 Å, which came out about 0.16 Å too narrow, and without them the error is 0.09 Å against 0.46. All but one had at most 8 atoms in a layer's cell, as only half of the list does. The comparison leaves out hydroxides, which are unchecked, and five layers with pnictogens outermost that had been compared earlier, one of which was 1.1 Å wider than its bulk crystal. The stiffnesses were compared with 13 crystals' each, nearly all from a bulk crystal's elastic constants or vibrations, which needn't be a bilayer's. A change in the shear stiffness was off by a factor of 2.3, against 2.7 for predicting none, and one in the normal stiffness by a factor of 2.6, which is no better than predicting none. Without that same pnictogen the factors are 1.5 and 1.9. The work of separation is unchecked.", "properties": {"gap between the layers": {"bar": "met", "least_change_taken_as_resolved": "0.35 Å"}}, "failed": {"normal stiffness": "an error in a change of 0.96 in the logarithm, against a bar of 0.25 and 0.88 for predicting no change"}}, "start": "The layers began as they lie in a measured crystal, of space group 64 (the Crystallography Open Database's entry 4307698; Lange et al., Inorganic Chemistry, 2007). Their gap began at 3.11 Å. Once relaxed, they were pressed 1.2 Å closer and relaxed again, which led to the same energy, within 0.002 J/m².", "spins": "The calculation has no spin polarisation.", "k_mesh": [16, 12], "values": {"normal_stiffness_GPa_per_nm": 81.5, "breathing_mode_per_cm": 57.7, "breathing_mode_share_of_rigid_motion": 1.0, "shear_stiffness_GPa_per_nm": 16.3, "shear_modes_per_cm": [10.6, 35.0], "gap_between_outermost_nuclei_angstrom": 3.24, "nearest_atoms": "P–P", "nearest_distance_angstrom": 3.72, "work_of_separation_J_per_m2": 0.38, "rigid_pull_angstrom_and_J_per_m2": [[-0.357, 0.0737], [-0.177, 0.0152], [0.003, 0.0], [0.183, 0.0115], [0.363, 0.0379], [0.543, 0.0713], [0.723, 0.1065], [0.903, 0.1406], [1.083, 0.1719]], "one_layer_as_it_lies_in_the_joint": {"method": "HSE06 without spin–orbit coupling", "band_gap_eV": 1.45}, "bilayer": {"method": "HSE06 without spin–orbit coupling", "band_gap_eV": 1.06}}, "structure_before_relaxing": {"lattice_angstrom": [[3.316, 0.0, 0.0], [0.0, 4.379, 0.0], [0.0, 0.0, 21.6]], "symbols": ["P", "P", "P", "P", "P", "P", "P", "P"], "positions_angstrom": [[1.658, 4.026, 7.114], [0.0, 2.543, 7.114], [1.658, 0.353, 9.244], [0.0, 1.836, 9.244], [0.0, 4.026, 12.356], [1.658, 2.543, 12.356], [0.0, 0.353, 14.486], [1.658, 1.836, 14.486]], "layer": [0, 0, 0, 0, 1, 1, 1, 1]}, "structure": {"lattice_angstrom": [[3.2931, 0.0, 0.0], [0.0, 4.5275, 0.0], [0.0, 0.0, 21.6]], "symbols": ["P", "P", "P", "P", "P", "P", "P", "P"], "positions_angstrom": [[1.647, 4.13, 7.073], [0.0, 2.661, 7.073], [1.647, 0.395, 9.178], [0.0, 1.869, 9.178], [0.0, 4.133, 12.419], [1.647, 2.658, 12.419], [0.0, 0.398, 14.524], [1.647, 1.866, 14.524]], "layer": [0, 0, 0, 0, 1, 1, 1, 1]}, "run_times": ["r²SCAN+rVV10 relaxation of the lattice in the DFT code, 2 runs (8 atoms): 51 to 126 s each on 16 vCPUs (AMD EPYC).", "r²SCAN+rVV10 relaxation (8 atoms): 5 s on 16 vCPUs (AMD EPYC).", "r²SCAN+rVV10 relaxation, 2 runs (4 atoms): 137 to 138 s each on 4 vCPUs (Intel Xeon).", "r²SCAN+rVV10 single points, 6 runs (8 atoms): 15 to 77 s each on 16 vCPUs (AMD EPYC, Intel Xeon).", "r²SCAN+rVV10 band edges, 4 runs (4 to 8 atoms): 6 to 8 s each on 16 vCPUs (AMD EPYC, Intel Xeon).", "HSE06 band edges, 2 runs (4 to 8 atoms): 13 to 35 s each on 16 vCPUs (AMD EPYC)."]}